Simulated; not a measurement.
{"formula": "Ba2Ru2Ge2C", "space_group": "C2/m", "property": "electric field gradients and quadrupole couplings", "method": {"name": "r²SCAN", "program": "dft", "known_error": "In our tests on 74 crystals, 83 quadrupole couplings of various elements lay typically 10% from the measured ones, and within 25% four times in five, though small ones can be far off."}, "notes": ["The gradients are for atoms at rest. Vzz is the tensor's principal value of largest size. A coupling is the size of eQVzz/h, for the isotope's tabulated quadrupole moment Q (Stone, IAEA, INDC(NDS)-0833, 2021)."], "caution": "Some of these results are doubtful; see the notes after them.", "values": {"sites": {"Ba": {"Vzz_1e21_V_per_m2": -4.21, "asymmetry": 0.79, "Vzz_axis": "at 60° to its shortest bond (to C)", "isotope": "137Ba", "quadrupole_coupling_size_MHz": 24.0, "highest_NQR_line_MHz": 13.2}, "Ru": {"Vzz_1e21_V_per_m2": 3.87, "asymmetry": 0.86, "isotope": "101Ru", "quadrupole_coupling_size_MHz": 43.1, "highest_NQR_line_MHz": 11.7}, "Ge": {"Vzz_1e21_V_per_m2": 6.99, "asymmetry": 0.58, "isotope": "73Ge", "quadrupole_coupling_size_MHz": 33.1, "highest_NQR_line_MHz": 5.37}, "C": {"Vzz_1e21_V_per_m2": -3.56, "asymmetry": 0.21}}}, "structure": {"cell": {"a": 11.685, "b": 4.265, "c": 7.864, "beta": 124.65}, "sites": [["Ba", "4i", 0.4413, 0, 0.6838], ["Ru", "4i", 0.1797, 0, 0.0647], ["Ge", "4i", 0.2045, 0, 0.7737], ["C", "2a", 0, 0, 0]], "relaxed_in": "r²SCAN", "starting_structure": "a calculated one from the Alexandria database"}, "ground_state": {"method": "r²SCAN", "program": "dft", "energy_above_hull_meV_per_atom": 0, "magnetic_order": "none"}, "notes_on_the_results": {"notes": ["At Ru, Ge and C, a coarser mesh of k-points may change the gradient by up to a quarter, or by 0.04 × 10²¹ V/m² where it is small.", "Where the asymmetry is near 1, Vzz's sign and axis say little."]}, "run_times": {"this_property": ["r²SCAN single point with electric field gradients, 2 runs (7 atoms): 15 s (1,120 k-points) and 28 s (2,700 k-points) on 16 vCPUs (AMD EPYC)."]}}